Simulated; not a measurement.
{"series": "Loss of NiPr2 from Ti(NiPr2)Z3 as a radical, in the gas", "what_changes": "the ligand Z, which stays", "about": "These values are gathered from the members' own records, and the series may have further members that aren't given here. A pair of members is compared in the methods that have both. The methods disagree on it if two put it in opposite orders, each by more than any stated margin, and it's otherwise too close to tell if one is within that margin. Signs are counted likewise. A percentage is null where the mean size is within the margin. Agreement between methods doesn't show that they're right.", "quantities": [{"quantity": "the reaction's enthalpy at 298 K, in kJ/mol", "methods_and_checks": ["Single points, in Gaussian bases, on PBE0-D3(BJ) structures, with shared vibrational and spin–orbit terms. CCSD(T) is in a triple-zeta basis, with MP2's correction to quadruple zeta. A member may never have been made. The check that follows covers only the members that are marked as within it. On 30 measured transition metals' bond enthalpies (nearly all to F, Cl or methyl, and none of them to Zr or Hf), ωB97M-V is off by a mean of 18 kJ/mol (4.8%), and passes the marks that were set beforehand."], "members": [{"member": "Ti(NMe2)3(NiPr2) (Z = NMe2, dimethylamido)", "ωB97M-V": 316.0, "PBE0-D3(BJ)": 312.8, "r²SCAN-D4": 317.8, "ωB97M(2)": 341.5}, {"member": "Ti(NiPr2)4 (Z = NiPr2, diisopropylamido)", "ωB97M-V": 231.8, "PBE0-D3(BJ)": 224.0, "r²SCAN-D4": 234.5, "ωB97M(2)": 257.2}, {"member": "Ti(NiPr2)(OMe)3 (Z = OMe, methoxo)", "note": "ωB97M-V's reaction energy is 29 kJ/mol below CCSD(T)'s 315 (both electronic), so the main value is unsure.", "ωB97M-V": 277.5, "PBE0-D3(BJ)": 279.7, "r²SCAN-D4": 292.0, "ωB97M(2)": 297.8, "CCSD(T)": 306.6}], "agreement": {"margin": 4.0, "all methods": {"on_each_member's_sign": {"agree": 3, "disagree": 0}, "on_each_pair's_order": {"agree": 3, "disagree": 0}}, "PBE0-D3(BJ) against ωB97M-V": {"on_each_member's_sign": {"agree": 3, "disagree": 0}, "on_each_pair's_order": {"agree": 3, "disagree": 0}, "mean_difference": -2.93, "mean_absolute_difference_as_percent_of_the_mean_size": 1.6, "mean_absolute_difference_in_changes_between_members_as_percent_of_their_mean_size": 11.9}, "r²SCAN-D4 against ωB97M-V": {"on_each_member's_sign": {"agree": 3, "disagree": 0}, "on_each_pair's_order": {"agree": 3, "disagree": 0}, "mean_difference": 6.33, "mean_absolute_difference_as_percent_of_the_mean_size": 2.3, "mean_absolute_difference_in_changes_between_members_as_percent_of_their_mean_size": 15.1}, "ωB97M(2) against ωB97M-V": {"on_each_member's_sign": {"agree": 3, "disagree": 0}, "on_each_pair's_order": {"agree": 3, "disagree": 0}, "mean_difference": 23.7, "mean_absolute_difference_as_percent_of_the_mean_size": 8.6, "mean_absolute_difference_in_changes_between_members_as_percent_of_their_mean_size": 6.2}}}, {"quantity": "the length of the bond that breaks, in Å", "methods_and_checks": ["Relaxed in PBE0-D3(BJ), in the DFT code. On 33 measured gas-phase bond lengths, PBE0-D3(BJ) is off by a mean of 0.009 Å (0.5%), and passes the marks that were set beforehand."], "members": [{"member": "Ti(NMe2)3(NiPr2) (Z = NMe2, dimethylamido)", "PBE0-D3(BJ)": 1.904}, {"member": "Ti(NiPr2)4 (Z = NiPr2, diisopropylamido)", "PBE0-D3(BJ)": 1.94}, {"member": "Ti(NiPr2)(OMe)3 (Z = OMe, methoxo)", "PBE0-D3(BJ)": 1.883}]}]}